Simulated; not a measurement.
{"formula": "EuLu2Se4", "space_group": "Pnma", "property": "magnetic ground state among collinear orders", "method": {"name": "r²SCAN+rVV10", "program": "dft", "known_error": "On compounds whose moments are Eu's in our tests, it told rightly whether a magnet has a net moment or is an antiferromagnet in 40 of 65, gave a net moment to 25 of the 51 antiferromagnets, and gave moments to all 6 that have no magnetic order. Its competing phases and elements may have used any of our builds. Put on one zero, their energies agreed within 0.13 meV per atom in nine of ten, but about one magnetic run in fifty ended in another state."}, "notes": ["The moments are spins alone, and a site's is that within a sphere whose radius is about 0.4 of its atom's shortest bond.", "r²SCAN can make the volume of a compound of divalent Eu 5% too small.", "r²SCAN puts europium's filled 4f states too high, so the real gap may be much wider than r²SCAN's."], "caution": "Some of these results are doubtful; see the notes after them.", "structure": {"cell": {"a": 12.312, "b": 4.025, "c": 14.564}, "sites": [["Eu", "4c", 0.2398, 0.25, 0.1667], ["Lu", "4c", 0.0601, 0.25, 0.3889], ["Lu", "4c", 0.0844, 0.25, 0.9033], ["Se", "4c", 0.093, 0.25, 0.5768], ["Se", "4c", 0.2957, 0.25, 0.8296], ["Se", "4c", 0.3708, 0.25, 0.5321], ["Se", "4c", 0.4712, 0.25, 0.2847]], "relaxed_in": "r²SCAN+rVV10", "starting_structure": "a calculated one from the Materials Project"}, "values": {"magnetic_order": "antiferromagnetic", "kind_of_order_is_decided_in_this_method": false, "net_moment_μB_per_formula_unit": 0.0, "site_moments_μB": {"Eu": [6.87, -6.87]}, "list_of_orders": [{"order": "the ground state's order (spins opposed in all of the Eu–Eu pairs at 6.62 Å and none at 7.56 Å)", "energy_meV_per_magnetic_atom": -0.6}, {"order": "spins opposed in all of the Eu–Eu pairs at 6.62 Å and half at 7.56 Å", "energy_meV_per_magnetic_atom": -0.4}, {"order": "spins opposed in half of the Eu–Eu pairs at 6.62 Å and none at 7.56 Å", "energy_meV_per_magnetic_atom": -0.3}, {"order": "spins opposed in all of the Eu–Eu pairs at 6.62 Å and all at 7.56 Å", "energy_meV_per_magnetic_atom": -0.2}, {"order": "parallel spins", "energy_meV_per_magnetic_atom": 0}]}, "ground_state": {"method": "r²SCAN+rVV10", "program": "dft", "energy_above_hull_meV_per_atom": 0}, "notes_on_the_results": {"notes": ["By their coarse meshes of k-points, the list's energies can be several meV off.", "The lowest orders that were compared lie within 1 meV per magnetic atom of each other, so in this method the crystal would order only below about 10 K, if at all, unless other pairs of spins couple more strongly.", "The magnetic order is undecided, since the lowest states are too close to rank with confidence. One of them has a net moment of 7.0 μB per formula unit, and the values are for another. Spins are parallel out to 4.03 Å, and opposed in all of the Eu–Eu pairs at 6.62 Å and in none at 7.56 Å. The spins form alternating (100) layers, 6.2 Å apart. The pairs that Se bridges at over 140° are Eu–Se–Eu at 6.62 Å (161°), all opposed.", "This is the lowest state found from 12 collinear starts. The list's distances and energies, per Eu, are from rougher runs with fewer k-points, on the structure relaxed from parallel spins. With the full k-points, and relaxed only where that promised a gain, this state lies 0.5 meV per Eu below parallel spins. Relaxing this order promised next to no gain, so its structure is the one to which the parallel start relaxed. The list leaves out further states, from −0.1 up."]}}